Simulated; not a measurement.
{"formula": "BaVF4", "space_group": "Cmcm", "property": "effective masses", "method": {"name": "r²SCAN+U without spin–orbit coupling or phonons, as the bare bands' conductivity masses, averaged over each edge's carriers at 300 K", "program": "The DFT code and BoltzTraP2 26.3.1"}, "notes": ["A carrier's mass is the harmonic mean over directions.", "The distance to the next band is the least at one k-point, among the states within 0.1 eV of the edge.", "The moments are held in their order, which a real crystal may have lost at 300 K. Another order, even of nearly the same energy, can halve or double a heavy mass.", "Values are capped at 50 mₑ. A heavier mass is only rough, and the interpolation's noise can make it far too light.", "These masses can depend strongly on the U, and with the same U two codes differed by a quarter in one of our tests. Real carriers in such a crystal may hop as small polarons, which are left out.", "The remaining notes are on the crystal's structure and ground state.", "In our tests on five chlorides and bromides, the gap in r²SCAN with a U was up to 1.5 eV too narrow. We have tested no fluoride, whose gap may be several eV too narrow.", "r²SCAN+U can choose the wrong magnetic order, or give one to a crystal that really has none."], "caution": "Some of these results are doubtful; see the notes after them.", "values": {"electron_mass_mₑ": 0.58, "electron_masses_by_direction_mₑ": {"along b": 0.55, "along a": 0.55, "along c": 0.64}, "electron_density_of_states_mass_mₑ": 0.57, "effective_density_of_conduction_states_at_300_K_per_cm3": 1.1e+19, "distance_to_the_next_conduction_band_of_its_spin_eV": 0.64, "hole_mass_mₑ": 32, "hole_masses_by_direction_mₑ": {"along c": 11, "along a": "over 50", "along b": "over 50"}, "hole_density_of_states_mass_mₑ": 32, "effective_density_of_valence_states_at_300_K_per_cm3": 4.5e+21, "distance_to_the_next_valence_band_of_its_spin_eV": 0.0}, "structure": {"cell": {"a": 4.235, "b": 14.64, "c": 5.887}, "sites": [["Ba", "4c", 0, 0.3518, 0.25], ["V", "4c", 0, 0.0956, 0.25], ["F", "4a", 0, 0, 0], ["F", "4c", 0, 0.5924, 0.25], ["F", "8f", 0, 0.1912, 0.5033]], "relaxed_in": "r²SCAN+U (U = 1 eV on V)", "starting_structure": "a calculated one from the Alexandria database"}, "ground_state": {"method": "r²SCAN+U", "program": "dft", "energy_above_hull_meV_per_atom": 21, "magnetic_order": "antiferromagnetic"}, "notes_on_the_results": {"notes": ["Holes: 10.8 mₑ along c, 520 along a and over 2400 along b, with a harmonic mean of 31.6. Their density-of-states mass, with all bands and valleys, is 31.7 mₑ. Two bands of one spin meet at the edge.", "The magnetic cell is twice as large as the crystal's primitive cell. That folds the bands, so the next band can be the same one, brought from another wavevector.", "The remaining notes are on the crystal's structure and ground state.", "The crystal lies 21 meV per atom above another structure of this formula, one built by analogy in space group Cmc2_1."], "on_the_method": {"known_error": "We have no test on magnets or on bands as narrow as its holes', whose masses depend strongly on the functional and the U, and whose real carriers often hop as small polarons."}}, "run_times": {"this_property": ["r²SCAN+U single point with band energies, 6 runs (24 atoms, 120 k-points, spin-polarised): from 17 s (bands at 1 k-point) to 77 s (bands at 320 k-points) on 16 vCPUs (AMD EPYC), summing to 5.2 min.", "BoltzTraP2, band interpolation and Boltzmann transport (24 atoms, 14 bands, 325 irreducible k-points): 6 s on 4 vCPUs (AMD EPYC).", "Together these used 84 vCPU-minutes."]}}